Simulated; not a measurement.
{"series": "Core levels after adsorption of Al(NMe2)3 on α-Al₂O₃(0001)", "what_changes": "how the surface is ended", "about": "These values are gathered from the members' own records, and the series may have further members that aren't given here. A pair of members is compared in the methods that have both. The methods disagree on it if two put it in opposite orders, each by more than any stated margin, and it's otherwise too close to tell if one is within that margin. Signs are counted likewise. A percentage is null where the mean size is within the margin. Agreement between methods doesn't show that they're right.", "quantities": [{"quantity": "Al 2p3/2 binding energy from the clean face's vacuum level, in eV", "methods_and_checks": ["Plane-wave PAW DFT in VASP 6.6.1, as the difference of total energies with and without a core hole, corrected on a surface for the hole's periodic images. Each functional takes the same structure, which r²SCAN+rVV10 in our DFT code relaxed, mostly from a learned potential's proposal. Each element's binding energies are tied to one measured line, so the functionals' agreement on their size shows little, and it's their changes between members that test them. The runs have a frozen core, and on our test molecules r²SCAN's 2p shifts of Al, Si, P and S were on average 6 to 7% larger than all-electron PySCF's, by up to 0.6 eV, and some metals' were off by as large a share or more. A small shift whose initial- and final-state parts nearly cancel can be off by a larger one. A member with unlike atoms of an element gives the sort that its note names. Unless the quantity names an element, that atom can be of another element from one member to the next, as the one that binds comes first. Outside metals each face has its own zero, its vacuum level, so a change of binding energy between faces includes that of their potentials, and spectra wouldn't show it as it stands. Members can differ in their site and coverage, and their own records have the known errors."], "members": [{"member": "bare α-Al₂O₃(0001)", "note": "2p3/2 of Al in Al(NMe2)3, bonded to 3 N, and to 3 O of the surface; its own record has a doubt; its sort is unchecked against measurements", "r²SCAN": 79.8, "HSE06": 79.78, "PBEsol": 79.55}, {"member": "hydroxylated α-Al₂O₃(0001), with 15.3 bridging OH per nm²", "note": "2p3/2 of Al in Al(NMe2)3, bonded to 3 N, and to O of the surface; its sort is unchecked against measurements", "r²SCAN": 77.42, "HSE06": 77.34, "PBEsol": 77.27}], "agreement": {"margin": 0.1, "all methods": {"on_each_member's_sign": {"agree": 2, "disagree": 0}, "on_each_pair's_order": {"agree": 1, "disagree": 0}}, "HSE06 against r²SCAN": {"on_each_member's_sign": {"agree": 2, "disagree": 0}, "on_each_pair's_order": {"agree": 1, "disagree": 0}, "mean_difference": -0.05, "mean_absolute_difference_as_percent_of_the_mean_size": 0.1, "mean_absolute_difference_in_changes_between_members_as_percent_of_their_mean_size": 2.5}, "PBEsol against r²SCAN": {"on_each_member's_sign": {"agree": 2, "disagree": 0}, "on_each_pair's_order": {"agree": 1, "disagree": 0}, "mean_difference": -0.2, "mean_absolute_difference_as_percent_of_the_mean_size": 0.3, "mean_absolute_difference_in_changes_between_members_as_percent_of_their_mean_size": 4.2}}}, {"quantity": "shift from free Al(NMe2)3's Al bonded to 3 N, in eV", "methods_and_checks": ["Plane-wave PAW DFT in VASP 6.6.1, as the difference of total energies with and without a core hole, corrected on a surface for the hole's periodic images. Each functional takes the same structure, which r²SCAN+rVV10 in our DFT code relaxed, mostly from a learned potential's proposal. Each element's binding energies are tied to one measured line, so the functionals' agreement on their size shows little, and it's their changes between members that test them. The runs have a frozen core, and on our test molecules r²SCAN's 2p shifts of Al, Si, P and S were on average 6 to 7% larger than all-electron PySCF's, by up to 0.6 eV, and some metals' were off by as large a share or more. A small shift whose initial- and final-state parts nearly cancel can be off by a larger one. A member with unlike atoms of an element gives the sort that its note names. Unless the quantity names an element, that atom can be of another element from one member to the next, as the one that binds comes first. Outside metals each face has its own zero, its vacuum level, so a change of binding energy between faces includes that of their potentials, and spectra wouldn't show it as it stands. Members can differ in their site and coverage, and their own records have the known errors."], "members": [{"member": "bare α-Al₂O₃(0001)", "note": "2p3/2 of Al in Al(NMe2)3, bonded to 3 N, and to 3 O of the surface; counted from free Al(NMe2)3's Al bonded to 3 N; its own record has a doubt; its sort is unchecked against measurements", "r²SCAN": 1.13, "HSE06": 1.09, "PBEsol": 0.99}, {"member": "hydroxylated α-Al₂O₃(0001), with 15.3 bridging OH per nm²", "note": "2p3/2 of Al in Al(NMe2)3, bonded to 3 N, and to O of the surface; counted from free Al(NMe2)3's Al bonded to 3 N; its sort is unchecked against measurements", "r²SCAN": -1.26, "HSE06": -1.35, "PBEsol": -1.29}], "agreement": {"margin": 0.1, "all methods": {"on_each_member's_sign": {"agree": 2, "disagree": 0}, "on_each_pair's_order": {"agree": 1, "disagree": 0}}, "HSE06 against r²SCAN": {"on_each_member's_sign": {"agree": 2, "disagree": 0}, "on_each_pair's_order": {"agree": 1, "disagree": 0}, "mean_difference": -0.065, "mean_absolute_difference_as_percent_of_the_mean_size": 5.4, "mean_absolute_difference_in_changes_between_members_as_percent_of_their_mean_size": 2.1}, "PBEsol against r²SCAN": {"on_each_member's_sign": {"agree": 2, "disagree": 0}, "on_each_pair's_order": {"agree": 1, "disagree": 0}, "mean_difference": -0.085, "mean_absolute_difference_as_percent_of_the_mean_size": 7.1, "mean_absolute_difference_in_changes_between_members_as_percent_of_their_mean_size": 4.6}}}, {"quantity": "N 1s binding energy from the clean face's vacuum level, in eV", "methods_and_checks": ["Plane-wave PAW DFT in VASP 6.6.1, as the difference of total energies with and without a core hole, corrected on a surface for the hole's periodic images. Each functional takes the same structure, which r²SCAN+rVV10 in our DFT code relaxed, mostly from a learned potential's proposal. Each element's binding energies are tied to one measured line, so the functionals' agreement on their size shows little, and it's their changes between members that test them. The runs have a frozen core, and on our test molecules r²SCAN's 2p shifts of Al, Si, P and S were on average 6 to 7% larger than all-electron PySCF's, by up to 0.6 eV, and some metals' were off by as large a share or more. A small shift whose initial- and final-state parts nearly cancel can be off by a larger one. A member with unlike atoms of an element gives the sort that its note names. Unless the quantity names an element, that atom can be of another element from one member to the next, as the one that binds comes first. Outside metals each face has its own zero, its vacuum level, so a change of binding energy between faces includes that of their potentials, and spectra wouldn't show it as it stands. Members can differ in their site and coverage, and their own records have the known errors."], "members": [{"member": "bare α-Al₂O₃(0001)", "note": "1s of N in Al(NMe2)3, bonded to 2 C and Al, and to Al of the surface; its own record has a doubt; its sort is unchecked against measurements", "r²SCAN": 403.81, "HSE06": 403.88, "PBEsol": 403.98}, {"member": "hydroxylated α-Al₂O₃(0001), with 15.3 bridging OH per nm²", "note": "1s of N in Al(NMe2)3, bonded to 2 C and Al; its sort is unchecked against measurements", "r²SCAN": 401.71, "HSE06": 401.71, "PBEsol": 401.89}], "agreement": {"margin": 0.1, "all methods": {"on_each_member's_sign": {"agree": 2, "disagree": 0}, "on_each_pair's_order": {"agree": 1, "disagree": 0}}, "HSE06 against r²SCAN": {"on_each_member's_sign": {"agree": 2, "disagree": 0}, "on_each_pair's_order": {"agree": 1, "disagree": 0}, "mean_difference": 0.035, "mean_absolute_difference_as_percent_of_the_mean_size": 0.0, "mean_absolute_difference_in_changes_between_members_as_percent_of_their_mean_size": 3.3}, "PBEsol against r²SCAN": {"on_each_member's_sign": {"agree": 2, "disagree": 0}, "on_each_pair's_order": {"agree": 1, "disagree": 0}, "mean_difference": 0.175, "mean_absolute_difference_as_percent_of_the_mean_size": 0.0, "mean_absolute_difference_in_changes_between_members_as_percent_of_their_mean_size": 0.5}}}, {"quantity": "shift from free Al(NMe2)3's N bonded to 2 C and Al, in eV", "methods_and_checks": ["Plane-wave PAW DFT in VASP 6.6.1, as the difference of total energies with and without a core hole, corrected on a surface for the hole's periodic images. Each functional takes the same structure, which r²SCAN+rVV10 in our DFT code relaxed, mostly from a learned potential's proposal. Each element's binding energies are tied to one measured line, so the functionals' agreement on their size shows little, and it's their changes between members that test them. The runs have a frozen core, and on our test molecules r²SCAN's 2p shifts of Al, Si, P and S were on average 6 to 7% larger than all-electron PySCF's, by up to 0.6 eV, and some metals' were off by as large a share or more. A small shift whose initial- and final-state parts nearly cancel can be off by a larger one. A member with unlike atoms of an element gives the sort that its note names. Unless the quantity names an element, that atom can be of another element from one member to the next, as the one that binds comes first. Outside metals each face has its own zero, its vacuum level, so a change of binding energy between faces includes that of their potentials, and spectra wouldn't show it as it stands. Members can differ in their site and coverage, and their own records have the known errors."], "members": [{"member": "bare α-Al₂O₃(0001)", "note": "1s of N in Al(NMe2)3, bonded to 2 C and Al, and to Al of the surface; counted from free Al(NMe2)3's N bonded to 2 C and Al; its own record has a doubt; its sort is unchecked against measurements", "r²SCAN": 0.38, "HSE06": 0.43, "PBEsol": 0.39}, {"member": "hydroxylated α-Al₂O₃(0001), with 15.3 bridging OH per nm²", "note": "1s of N in Al(NMe2)3, bonded to 2 C and Al; counted from free Al(NMe2)3's N bonded to 2 C and Al; its sort is unchecked against measurements", "r²SCAN": -1.72, "HSE06": -1.74, "PBEsol": -1.71}], "agreement": {"margin": 0.1, "all methods": {"on_each_member's_sign": {"agree": 2, "disagree": 0}, "on_each_pair's_order": {"agree": 1, "disagree": 0}}, "HSE06 against r²SCAN": {"on_each_member's_sign": {"agree": 2, "disagree": 0}, "on_each_pair's_order": {"agree": 1, "disagree": 0}, "mean_difference": 0.015, "mean_absolute_difference_as_percent_of_the_mean_size": 3.3, "mean_absolute_difference_in_changes_between_members_as_percent_of_their_mean_size": 3.3}, "PBEsol against r²SCAN": {"on_each_member's_sign": {"agree": 2, "disagree": 0}, "on_each_pair's_order": {"agree": 1, "disagree": 0}, "mean_difference": 0.01, "mean_absolute_difference_as_percent_of_the_mean_size": 1.0, "mean_absolute_difference_in_changes_between_members_as_percent_of_their_mean_size": 0.0}}}, {"quantity": "C 1s binding energy from the clean face's vacuum level, in eV", "methods_and_checks": ["Plane-wave PAW DFT in VASP 6.6.1, as the difference of total energies with and without a core hole, corrected on a surface for the hole's periodic images. Each functional takes the same structure, which r²SCAN+rVV10 in our DFT code relaxed, mostly from a learned potential's proposal. Each element's binding energies are tied to one measured line, so the functionals' agreement on their size shows little, and it's their changes between members that test them. The runs have a frozen core, and on our test molecules r²SCAN's 2p shifts of Al, Si, P and S were on average 6 to 7% larger than all-electron PySCF's, by up to 0.6 eV, and some metals' were off by as large a share or more. A small shift whose initial- and final-state parts nearly cancel can be off by a larger one. A member with unlike atoms of an element gives the sort that its note names. Unless the quantity names an element, that atom can be of another element from one member to the next, as the one that binds comes first. Outside metals each face has its own zero, its vacuum level, so a change of binding energy between faces includes that of their potentials, and spectra wouldn't show it as it stands. Members can differ in their site and coverage, and their own records have the known errors."], "members": [{"member": "bare α-Al₂O₃(0001)", "note": "1s of C in Al(NMe2)3, bonded to 3 H and N; its own record has a doubt; its sort is unchecked against measurements", "r²SCAN": 290.59, "HSE06": 290.62, "PBEsol": 290.58}, {"member": "hydroxylated α-Al₂O₃(0001), with 15.3 bridging OH per nm²", "note": "1s of C in Al(NMe2)3, bonded to 3 H and N; its sort is unchecked against measurements", "r²SCAN": 289.24, "HSE06": 289.24, "PBEsol": 289.24}], "agreement": {"margin": 0.1, "all methods": {"on_each_member's_sign": {"agree": 2, "disagree": 0}, "on_each_pair's_order": {"agree": 1, "disagree": 0}}, "HSE06 against r²SCAN": {"on_each_member's_sign": {"agree": 2, "disagree": 0}, "on_each_pair's_order": {"agree": 1, "disagree": 0}, "mean_difference": 0.015, "mean_absolute_difference_as_percent_of_the_mean_size": 0.0, "mean_absolute_difference_in_changes_between_members_as_percent_of_their_mean_size": 2.2}, "PBEsol against r²SCAN": {"on_each_member's_sign": {"agree": 2, "disagree": 0}, "on_each_pair's_order": {"agree": 1, "disagree": 0}, "mean_difference": -0.005, "mean_absolute_difference_as_percent_of_the_mean_size": 0.0, "mean_absolute_difference_in_changes_between_members_as_percent_of_their_mean_size": 0.7}}}, {"quantity": "shift from free Al(NMe2)3's C bonded to 3 H and N, in eV", "methods_and_checks": ["Plane-wave PAW DFT in VASP 6.6.1, as the difference of total energies with and without a core hole, corrected on a surface for the hole's periodic images. Each functional takes the same structure, which r²SCAN+rVV10 in our DFT code relaxed, mostly from a learned potential's proposal. Each element's binding energies are tied to one measured line, so the functionals' agreement on their size shows little, and it's their changes between members that test them. The runs have a frozen core, and on our test molecules r²SCAN's 2p shifts of Al, Si, P and S were on average 6 to 7% larger than all-electron PySCF's, by up to 0.6 eV, and some metals' were off by as large a share or more. A small shift whose initial- and final-state parts nearly cancel can be off by a larger one. A member with unlike atoms of an element gives the sort that its note names. Unless the quantity names an element, that atom can be of another element from one member to the next, as the one that binds comes first. Outside metals each face has its own zero, its vacuum level, so a change of binding energy between faces includes that of their potentials, and spectra wouldn't show it as it stands. Members can differ in their site and coverage, and their own records have the known errors."], "members": [{"member": "bare α-Al₂O₃(0001)", "note": "1s of C in Al(NMe2)3, bonded to 3 H and N; counted from free Al(NMe2)3's C bonded to 3 H and N; its own record has a doubt; its sort is unchecked against measurements", "r²SCAN": -0.46, "HSE06": -0.44, "PBEsol": -0.45}, {"member": "hydroxylated α-Al₂O₃(0001), with 15.3 bridging OH per nm²", "note": "1s of C in Al(NMe2)3, bonded to 3 H and N; counted from free Al(NMe2)3's C bonded to 3 H and N; its sort is unchecked against measurements", "r²SCAN": -1.81, "HSE06": -1.82, "PBEsol": -1.8}], "agreement": {"margin": 0.1, "all methods": {"on_each_member's_sign": {"agree": 2, "disagree": 0}, "on_each_pair's_order": {"agree": 1, "disagree": 0}}, "HSE06 against r²SCAN": {"on_each_member's_sign": {"agree": 2, "disagree": 0}, "on_each_pair's_order": {"agree": 1, "disagree": 0}, "mean_difference": 0.005, "mean_absolute_difference_as_percent_of_the_mean_size": 1.3, "mean_absolute_difference_in_changes_between_members_as_percent_of_their_mean_size": 2.2}, "PBEsol against r²SCAN": {"on_each_member's_sign": {"agree": 2, "disagree": 0}, "on_each_pair's_order": {"agree": 1, "disagree": 0}, "mean_difference": 0.01, "mean_absolute_difference_as_percent_of_the_mean_size": 0.9, "mean_absolute_difference_in_changes_between_members_as_percent_of_their_mean_size": 0.0}}}, {"quantity": "shift from the substrate's own line, of a surface atom that the species has changed, in eV", "methods_and_checks": ["Plane-wave PAW DFT in VASP 6.6.1, as the difference of total energies with and without a core hole, corrected on a surface for the hole's periodic images. Each functional takes the same structure, which r²SCAN+rVV10 in our DFT code relaxed, mostly from a learned potential's proposal. Each element's binding energies are tied to one measured line, so the functionals' agreement on their size shows little, and it's their changes between members that test them. The runs have a frozen core, and on our test molecules r²SCAN's 2p shifts of Al, Si, P and S were on average 6 to 7% larger than all-electron PySCF's, by up to 0.6 eV, and some metals' were off by as large a share or more. A small shift whose initial- and final-state parts nearly cancel can be off by a larger one. A member with unlike atoms of an element gives the sort that its note names. Unless the quantity names an element, that atom can be of another element from one member to the next, as the one that binds comes first. Outside metals each face has its own zero, its vacuum level, so a change of binding energy between faces includes that of their potentials, and spectra wouldn't show it as it stands. Members can differ in their site and coverage, and their own records have the known errors."], "members": [{"member": "bare α-Al₂O₃(0001)", "note": "1s of surface O bonded to 3 Al, and to Al of the species; its own record has a doubt; its sort is unchecked against measurements", "r²SCAN": 0.74, "HSE06": 0.75, "PBEsol": 0.71}, {"member": "hydroxylated α-Al₂O₃(0001), with 15.3 bridging OH per nm²", "note": "1s of surface O bonded to H and 2 Al, and to Al of the species; its sort is unchecked against measurements", "r²SCAN": 2.06, "HSE06": 2.07, "PBEsol": 1.9}], "agreement": {"margin": 0.1, "all methods": {"on_each_member's_sign": {"agree": 2, "disagree": 0}, "on_each_pair's_order": {"agree": 1, "disagree": 0}}, "HSE06 against r²SCAN": {"on_each_member's_sign": {"agree": 2, "disagree": 0}, "on_each_pair's_order": {"agree": 1, "disagree": 0}, "mean_difference": 0.01, "mean_absolute_difference_as_percent_of_the_mean_size": 0.7, "mean_absolute_difference_in_changes_between_members_as_percent_of_their_mean_size": 0.0}, "PBEsol against r²SCAN": {"on_each_member's_sign": {"agree": 2, "disagree": 0}, "on_each_pair's_order": {"agree": 1, "disagree": 0}, "mean_difference": -0.095, "mean_absolute_difference_as_percent_of_the_mean_size": 6.8, "mean_absolute_difference_in_changes_between_members_as_percent_of_their_mean_size": 9.8}}}]}